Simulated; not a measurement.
{"formula": "Y8C3O2", "space_group": "C2/m", "property": "plasma frequency and Fermi velocity", "method": {"name": "r²SCAN", "program": "The DFT code and BoltzTraP2 26.3.1", "known_error": "In our tests on 28 metals, its plasma frequencies missed the measured ones by 13% in the median and were mostly too high, most of all in the magnets Fe and FeSn, at 1.7 and 2.6 times the measured."}, "notes": ["BoltzTraP2 interpolated the bands from 250 irreducible k-points. The sums over the Fermi surface are at 300 K, without spin–orbit coupling. The plasma frequency is Drude's, unscreened. All electrons are taken to have one mean free path λ, which isn't calculated. Correlations that make electrons heavier are left out."], "values": {"plasma_frequency_eV": 2.57, "rms_fermi_velocity_1e5_m_per_s": 3.21, "resistivity_times_mean_free_path_1e-16_ohm_m2": 24.5, "lowest_plasma_frequency_eV": 2.02, "highest_plasma_frequency_eV": 2.85, "resistivity_times_mean_free_path_along_best_axis_1e-16_ohm_m2": 20.2, "resistivity_times_mean_free_path_along_worst_axis_1e-16_ohm_m2": 39.8}, "structure": {"cell": {"a": 12.26, "b": 7.145, "c": 6.229, "beta": 109.34}, "sites": [["Y", "4i", 0.1187, 0, 0.7421], ["Y", "4i", 0.3778, 0, 0.2757], ["Y", "8j", 0.1221, 0.2382, 0.2593], ["C", "2a", 0, 0, 0], ["C", "4h", 0, 0.2543, 0.5], ["O", "4i", 0.2476, 0, 0.4864]], "relaxed_in": "r²SCAN", "starting_structure": "a calculated one from the Alexandria database"}, "ground_state": {"method": "r²SCAN", "program": "dft", "energy_above_hull_meV_per_atom": 34, "magnetic_order": "none"}, "notes_on_the_results": {"notes": ["The plasma frequency is 2.85 eV at 10° from a, 2.77 along b and 2.02 at 10° from the normal to the ab plane, with a root mean square of 2.57. On their own k-mesh, these sums have 0.49 states per eV and atom at the Fermi level.", "The resistivity times λ is 20.2 × 10⁻¹⁶ Ω m² at 8° from a, 21.0 along b and 39.8 at 8° from the normal to the ab plane, with a harmonic mean of 24.5."]}, "run_times": {"this_property": ["r²SCAN single point with band energies, 3 runs (13 atoms, 168 k-points): from 13 s (bands at 84 k-points) to 25 s (bands at 320 k-points) on 16 vCPUs (AMD EPYC), summing to 63 s.", "BoltzTraP2, band interpolation and Boltzmann transport, 2 runs (13 atoms): 3 s (5 bands, 84 irreducible k-points) and 3 s (6 bands, 250 irreducible k-points) on 4 vCPUs (AMD EPYC).", "Together these used 17 vCPU-minutes."]}}